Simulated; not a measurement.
{"formula": "RbKAu4As2", "space_group": "I-4", "property": "relaxed structure and formation energy", "method": {"name": "r²SCAN+rVV10", "program": "dft"}, "notes": ["The values with spin–orbit coupling rest on a further run, with no atom moved. All the others leave it out.", "The hull is built from a list of measured and predicted phases of these elements, in the same method. Most of those were relaxed by a learned potential and then loosely by DFT, which in a few left the potential's cell as it was.", "In our tests the cohesive energies of 22 transition metals missed by 0.4 eV per atom on average, and a compound carries its elements' errors in proportion.", "A label such as As1 counts that element's sites, in the structure's order.", "The formation energy is relative to bcc Rb, bcc K, fcc Au and grey As.", "Our list of phases has no other structure of this formula, so none was compared.", "With spin–orbit coupling a gap in r²SCAN+rVV10 is usually too narrow, so it needn't be nearer the real one than the gap without."], "caution": "Some of these results are doubtful; see the notes after them.", "structure": {"cell": {"a": 5.667, "c": 15.786}, "sites": [["Rb", "2a", 0, 0, 0], ["K", "2c", 0, 0.5, 0.25], ["Au", "8g", 0.0311, 0.2492, 0.6255], ["As", "2b", 0, 0, 0.5], ["As", "2d", 0, 0.5, 0.75]], "relaxed_in": "r²SCAN+rVV10", "before_relaxation": {"source": "a calculated one from the Open Quantum Materials Database", "space_group": "I-4", "cell": {"a": 5.96, "c": 15.69}, "sites": [["Rb", "2a", 0, 0, 0], ["K", "2c", 0, 0.5, 0.25], ["Au", "8g", 0.0231, 0.2489, 0.6255], ["As", "2b", 0, 0, 0.5], ["As", "2d", 0, 0.5, 0.75]]}}, "values": {"formation_energy_eV_per_atom": -0.265, "energy_above_hull_meV_per_atom": 108, "cohesive_energy_eV_per_atom": 3.16, "band_gap_eV": 0.53, "gap_is_direct": false, "least_direct_gap_eV": 0.67, "density_g_per_cm3": 6.96, "volume_Å3_per_atom": 31.68, "magnetic_order": "none", "formation_energy_with_spin_orbit_eV_per_atom": -0.257, "band_gap_with_spin_orbit_eV": 0.37, "least_direct_gap_with_spin_orbit_eV": 0.6, "dimensions_of_bonding": 3, "is_polar": false, "nearest_neighbours_Å": {"Au–As": 2.43, "K–Au": 3.59, "Rb–Au": 3.61}, "neighbours": {"Rb": "8 Au (4 at 3.61 and 4 at 3.87 Å) and 4 As at 4.01 Å", "K": "8 Au (4 at 3.59 and 4 at 3.86 Å) and 4 As at 4.01 Å", "Au": "2 As at 2.43 and 2.44 Å (172° apart), 2 Au at 2.85 and 2.86 Å, 2 K at 3.59 and 3.86 Å and 2 Rb at 3.61 and 3.87 Å", "As1": "4 Au at 2.44 Å and 4 Rb at 4.01 Å", "As2": "4 Au at 2.43 Å and 4 K at 4.01 Å"}, "lowest_mixture_of_other_formulas": [{"formula": "RbK2Au3As2", "space_group": "R-3m", "share_of_atoms": 0.5, "formation_energy_eV_per_atom": -0.557, "structure_is_from": "OQMD"}, {"formula": "Rb2Au3As2", "space_group": "C2/m", "share_of_atoms": 0.219, "formation_energy_eV_per_atom": -0.425, "structure_is_from": "Alexandria"}, {"formula": "Au", "share_of_atoms": 0.177}, {"formula": "Au2As3", "space_group": "C2/m", "share_of_atoms": 0.104, "formation_energy_eV_per_atom": -0.018, "structure_is_by_analogy": true}], "energy_above_that_mixture_meV_per_atom": 108}, "notes_on_the_results": {"notes": ["DFT reaches this structure both by itself and after a learned potential has taken the relaxation's first steps. No distortion of lower symmetry was looked for, except any that an order of spins or orbitals brings, so the crystal may be unstable against one.", "With a gap as narrow as this crystal's, r²SCAN+rVV10 can put the wrong valley lowest, as it does in Ge.", "No moments survive from a start with parallel spins.", "The band gap is indirect, from Γ to a point near k = (0.41, 0.08, 1). The least direct gap lies at Γ. Here k is in the reciprocal axes of the conventional cell.", "At its size, the gap in r²SCAN+rVV10 is typically 20 to 40% too narrow, by our tests, and can be under half the real one."], "on_the_method": {"known_error": "On compounds with a large volume per atom in our tests, it missed measured formation enthalpies by 0.06 eV per atom and volumes by 1.7% on average. Its competing phases and elements may have used any of our builds. Put on one zero, their energies agreed within 0.13 meV per atom in nine of ten, but about one magnetic run in fifty ended in another state."}}, "run_times": {"relaxation_and_ground_state": ["The learned potential PET-MAD, first guess at the structure, which DFT may not use (8 atoms): 10 s on 4 vCPUs (Intel Xeon).", "r²SCAN+rVV10 single point, 6 runs (8 atoms): from 15 s (75 k-points) to 38 s (256 k-points) on 4 vCPUs (Intel Xeon), summing to 2.6 min.", "r²SCAN+rVV10 relaxation, 3 runs (8 atoms): from 20 s (32 k-points, 4 steps) to 45 s (72 k-points, 7 steps) on 4 vCPUs (Intel Xeon), summing to 91 s.", "r²SCAN+rVV10 relaxation (8 atoms, 75 k-points, 5 steps): 11 s on 16 vCPUs (Intel Xeon).", "r²SCAN+rVV10 single point with band energies (8 atoms, 100 k-points, bands at 85 k-points): 20 s on 16 vCPUs (Intel Xeon).", "r²SCAN+rVV10 single point with band energies, 4 runs (8 atoms, 100 k-points): from 22 s (bands at 5 k-points) to 30 s (bands at 17 k-points) on 4 vCPUs (Intel Xeon), summing to 1.7 min.", "r²SCAN+rVV10+SOC single point with band energies, 2 runs (8 atoms, 75 k-points): 21 s (with a search for the band edges over many further k-points) and 24 s (bands at 10 k-points) on 16 vCPUs.", "Together these used 44 vCPU-minutes."]}}